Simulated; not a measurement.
{"property": "adsorption energy", "adsorbate": "B2H6", "adsorbate_name": "diborane", "adsorbate_formula": "H6B2", "surface": "α-quartz SiO₂(0001) with 9.7 geminal silanols per nm²", "series": ["Adsorption of B2H6 on hydroxylated SiO₂, changing its form and face"], "definition": "The energy of the slab with one adsorbate, less those of the relaxed clean slab and the free adsorbate, so that a negative one means binding. It has no zero-point, thermal or spin–orbit term.", "method": "Plane-wave PAW DFT, with a dipole correction and Gaussian smearing of 0.01 eV, extrapolated to none. r²SCAN+rVV10 relaxed the slabs at a cutoff of 570 eV with the Γ point. rev-vdW-DF2, RPBE-D3, HSE06-D3 and ωB97M-V are self-consistent single points on those structures, at 510 eV (570 for ωB97M-V). D3 is the dftd3 library's, with zero damping for RPBE and Becke–Johnson damping for HSE06. The free adsorbate is in a box, at Γ. The DFT code's cutoffs are the middle of a smooth edge, and its single points have its search for lower electronic states. The slab's runs have no spin, and that with the adsorbate was tested for a magnetic state.", "slab": "The slab was cut from the bulk crystal, with five planes of Si. Its lowest layers are held at the bulk's places, and their cut bonds are capped with OH. Its top was annealed with the learned potential PET-MAD-S 1.6, and r²SCAN+rVV10 then chose among several forms. Its cell has 35 Si, 84 O and 28 H, and one adsorbate on one side, which is 0.70 per nm².", "search": "The learned potential PET-MAD with D3 proposed poses from 80 starts and 48 further moves. DFT took a few steps in 10 trials, and went on to relax 4. The search was for the whole molecule, and didn't look for its reactions, whose products may lie much lower. Starts were put in contact, so a barrier may lie between the gas and a structure here.", "known_errors": "Against 14 measured energies of small molecules on hydroxylated silica, r²SCAN+rVV10 failed our check. It missed them by 0.51 eV on average (95% of their mean), mostly binding too strongly, and changes between like cases by 0.30 eV (326%). The other methods' errors in the energies were 83% in rev-vdW-DF2, 78% in RPBE-D3, 101% in HSE06-D3 and 93% in ωB97M-V. All but one of those cases set a powder against the best site of a small patch of glass, which has deep hollows and strained Si. They leave out additions across a Si–O bond, by a rule made after the first results. On quartz, the one crystal, r²SCAN+rVV10's error was 5%. None of those adsorbates had B. In 76 adsorptions of molecules on silicon and, less often, its oxide and nitride, mostly weak ones, the mean differences from our values corrected to CCSD(T) were 8% (0.05 eV) for r²SCAN+rVV10, 10% for rev-vdW-DF2, 12% for ωB97M-V, 15% for RPBE-D3 and 17% for HSE06-D3. In 70 random cases, two searches that were at least as thorough as this one differed by over 0.05 eV in five (by up to 1.2 eV, or about 50%), and in a sixth only one of them found a minimum with the molecule whole. So a lower structure is missed in a few per cent or more. In 25 cases, 1.3 to 2 times the area moved the energy by 0.02 eV on average (1%), and 0.19 at most. In 27 cases on nine crystalline faces, a slab half as thick again moved it by 0.01 eV on average (1%) and 0.08 at most, but on rutile TiO₂(110) the thickness moved it by up to 0.3 eV (12%).", "adsorption_energy_eV": {"r²SCAN+rVV10": -0.24, "rev-vdW-DF2": -0.21, "RPBE-D3": -0.21, "HSE06-D3": -0.24, "ωB97M-V": -0.26}, "agreement": "The 5 functionals agree on the sign. They span 0.05 eV, or 21% of r²SCAN+rVV10's value.", "in_r²SCAN+rVV10": {"geometry": {"about": "A bond here is a distance within 0.4 Å of the sum of two covalent radii, or 0.3 Å with H.", "binding": "No atom of it is within bonding distance of the surface, and it has no ordinary hydrogen bond.", "pair_that_comes_nearest_to_a_bond_ang": {"adsorbate B to surface O": 3.21}, "height_of_its_lowest_B_over_the_outermost_O_ang": 2.32, "its_most_changed_bonds_free_and_adsorbed_ang": {"B–H": [[1.313, 1.316], [1.188, 1.19], [1.313, 1.311], [1.313, 1.315]]}, "largest_move_in_the_slab_but_for_H_ang": {"O": 0.03}, "shortest_distance_to_its_periodic_images_ang": 9.37}, "parts_of_the_energy_eV": {"straining_the_slab": 0.01, "straining_the_adsorbate": 0.0, "joining_the_two_in_those_shapes": -0.25}, "rVV10's_term_within_the_whole_eV": -0.14, "bader_charges_e": {"net_on_the_adsorbate's_atoms": 0.01}, "dipole_of_the_free_adsorbate_debye": 0.0, "shift_of_the_vacuum_level_on_adsorption_eV": -0.04, "structure": {"about": "In Å, from the slab's nearest atom, with z along the outward normal.", "cell_ang": [[12.878, 0.0, 0.0], [-6.439, 11.153, 0.0], [0.0, 0.0, 30.0]], "adsorbate": ["B -2.65 0.30 2.29", "H -3.21 1.25 2.74", "H -1.74 -0.10 3.15", "H -2.18 0.32 1.20", "B -2.51 -1.16 3.24", "H -1.95 -2.10 2.76", "H -3.44 -0.74 2.40", "H -2.98 -1.20 4.33"], "nearest_atoms_of_the_slab": ["H 0.00 0.00 0.00", "H -1.28 -1.96 0.13", "H -2.20 2.80 0.14", "O -2.78 -0.19 -1.41", "O -4.95 -0.19 0.10", "O -0.33 -1.76 0.11", "O 0.41 0.86 -0.20", "H -4.61 1.59 0.00", "O -3.29 -2.34 -0.20", "O -1.25 3.02 0.11", "Si -4.02 -1.08 -0.92", "O -4.20 2.45 -0.20", "Si -0.34 2.11 -0.91", "H -5.90 -0.38 0.08", "H -3.70 -3.21 -0.02", "O -1.26 1.75 -2.19"]}}, "orbital_levels_from_the_vacuum_eV": {"about": "A thin slab's edges differ from a thick crystal's, and may be those of either face. An empty level within 1.2 eV of the vacuum is left out.", "r²SCAN+rVV10": {"clean_slab_over_the_whole_zone": {"highest_filled": -8.37, "lowest_empty": -1.91}, "free_adsorbate": {"highest_filled": -8.14, "lowest_empty": -1.6}, "with_the_adsorbate_on_the_mesh": {"highest_filled": -8.22, "lowest_empty": -1.86, "shares_of_those_on_the_adsorbate": [0.88, 0.01]}}, "HSE06": {"clean_slab_over_the_whole_zone": {"highest_filled": -9.29, "lowest_empty": -1.64}, "free_adsorbate": {"highest_filled": -8.85, "lowest_empty": -1.37}, "with_the_adsorbate_on_the_mesh": {"highest_filled": -8.91, "lowest_empty": -1.6, "shares_of_those_on_the_adsorbate": [0.95, 0.01]}}}, "runs_below": "They are those on the slab with its adsorbate, and any that ran out of memory. The references' had like inputs, and are left out with their warnings. The first steps were stopped after six on purpose, which the DFT code can call a failure.", "run_times": ["search for poses with the learned potential PET-MAD-S 1.6.0 and D3 (155 atoms): 1,987 s on 16 vCPUs (AMD EPYC).", "r²SCAN+rVV10 first steps from several poses in the DFT code, 3 runs (155 atoms): 191 to 398 s each on 8 vCPUs (AMD EPYC).", "r²SCAN+rVV10 relaxation, 4 runs (155 atoms): 33 to 164 s each on 8 vCPUs (AMD EPYC).", "r²SCAN+rVV10 single point, 2 runs (155 atoms): 120 to 177 s each on 8 vCPUs (AMD EPYC).", "rev-vdW-DF2 and RPBE single points (155 atoms): 71 s on 8 vCPUs (AMD EPYC).", "HSE06 single point (155 atoms): 18 s on one H200.", "ωB97M-V single point (155 atoms): 18 s on one H200."]}